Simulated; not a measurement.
{"formula": "La2Ru3RhGe4", "space_group": "P-4m2", "property": "optical response and colour of a metal", "method": {"name": "r²SCAN", "program": "dft", "known_error": "In our tests on 21 metals, its reflectance near 633 nm missed the measured one by 4 percentage points in the median, but by 19 to 28 in copper, TiN and AuAl₂, and in an earlier test by 38 in VN."}, "notes": ["The spectrum is that of independent particles, without local fields or spin–orbit coupling. The free electrons' damping isn't calculated, but taken as 0.1 eV. The transitions between bands are smeared by 0.1 eV, and their lifetimes, which would smooth peaks and dips, are left out.", "A reflectance is a flat surface's at normal incidence, and the colour is that of its mirror reflection in daylight. They and ε are means over polarisations. The film is free-standing and has that mean ε, and the sunlight is AM1.5G. The sphere is far smaller than the wavelength, and a value for a range is a mean over photon energy.", "r²SCAN misplaces the f levels of La, so the transitions from or to them are unreliable.", "The lowest plasmon is taken as the first energy at which ε₁ rises through zero with an ε₂ under 2, or under 5 if that zero is sharp. The strongest peak of energy loss can lie far higher. Over 8 eV ε₁ often grazes zero, so the plasmon can be many eV wide, and another zero could have counted. Its energy hasn't been tested against measurement."], "structure": {"cell": {"a": 4.278, "c": 10.272}, "sites": [["La", "2g", 0, 0.5, 0.2453], ["Ru", "1a", 0, 0, 0], ["Ru", "1b", 0.5, 0.5, 0], ["Ru", "1c", 0.5, 0.5, 0.5], ["Rh", "1d", 0, 0, 0.5], ["Ge", "2g", 0, 0.5, 0.6167], ["Ge", "2g", 0, 0.5, 0.887]], "relaxed_in": "r²SCAN", "starting_structure": "a guess, made by putting other elements into another crystal's structure, and relaxing or resizing it with learned potentials"}, "values": {"unscreened_plasma_energy_of_free_electrons_eV": 3.64, "least_unscreened_plasma_energy_over_polarisations_eV": 2.97, "polarisation_of_plasmon_and_onset": "along c", "lowest_plasmon_eV": 14.41, "interband_onset_eV": null, "reflectance_percent": {"450 nm": 39, "550 nm": 49, "633 nm": 46, "650 nm": 46}, "permittivity_at_633_nm": {"ε1": 6.7, "ε2": 17}, "interband_ε2": {"0.5 eV": 30, "0.75 eV": 28, "1 eV": 20, "1.25 eV": 16, "1.5 eV": 16, "2 eV": 17, "3 eV": 11, "5 eV": 10}, "colour_CIELAB": {"L*": 74, "a*": -3, "b*": 8, "C*": 9}, "sunlight_absorbed_by_an_opaque_piece_percent": 50, "daylight_through_a_10_nm_film_percent": 27, "width_of_hyperbolic_range_eV": 0.0, "absorption_of_a_small_sphere_in_water_um2_per_um3": {"400 to 700 nm": 16, "700 to 1350 nm": 6.9}, "mean_interband_ε2_from_800_to_2500_nm": 22}, "ground_state": {"method": "r²SCAN", "program": "dft", "energy_above_hull_meV_per_atom": 0, "magnetic_order": "none"}, "notes_on_the_results": {"notes": ["The free electrons' plasma energy is 3.64 eV (3.0 across c and 4.7 along c). The plasmon is given for light polarised along c, where the crystal conducts best. That polarisation's ε₁ first rises through zero at 1.51 eV, but with an ε₂ of 11 that is too damped to count as a plasmon. The lowest zero that is sharp, or has little loss, is the plasmon at 14.41 eV.", "For light polarised along c, the ε₂ of the transitions between bands is already over 1 at 0.3 eV, the lowest energy that is looked at, so no onset is given. A clear window, in which it stays under 1 just above the plasmon, is looked for only where the plasmon lies under 5 eV.", "At 633 nm, depending on the polarisation, it reflects 49% across c and 42% along c, a contrast of 7 points.", "The absorption of a small sphere of it in water has no strong, clear peak between 0.5 and 5 eV, but rises to 45 μm² per μm³ by 5 eV. The sphere's plasmon needs ε₁ near −3.5 and a small ε₂.", "From 0.53 eV to 1.50 eV, ε₁ is negative for one polarisation and positive for another, and that is the widest of several such stretches. But to count as hyperbolic it has to be larger in size than ε₂ in both, and no such range is 0.05 eV wide. Within that stretch it comes nearest at 1.32 eV, where ε is 8.5 + 19i across c and −4.5 + 9.7i along c."]}, "run_times": {"this_property": ["r²SCAN single point with independent-particle optics (10 atoms, 294 k-points, 147-point k-mesh for the optics, 173 bands, k·p interpolation between the k-points): 2.3 min on 4 vCPUs (AMD EPYC)."]}}